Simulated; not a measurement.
{"formula": "CsAuS2", "space_group": "P4/mbm", "property": "Bader charges", "method": {"name": "r²SCAN+rVV10, with Bader's analysis of the density", "program": "our DFT code", "known_error": "In our tests on over 100 crystals, our DFT code's and VASP's mean charges of an element differed by 0.01 e in the median, and by about 0.3 e at most, in perchlorates, where our DFT code's match a calculation with all the electrons."}, "notes": ["A Bader charge is not an oxidation state: in a salt it's usually smaller, and in an alloy it also counts how the atoms share the space.", "Our own script averages the atoms' charges, and gives any maximum of the density on a bond between two like atoms of a non-metal or metalloid to those atoms.", "The values leave out spin–orbit coupling.", "The remaining notes are on the crystal's structure and ground state.", "The gap in r²SCAN+rVV10 is typically 20 to 30% too narrow, by our tests."], "structure": {"cell": {"a": 7.973, "c": 3.581}, "sites": [["Cs", "2a", 0, 0, 0], ["Au", "2d", 0, 0.5, 0], ["S", "4h", 0.1377, 0.6377, 0.5]], "relaxed_in": "r²SCAN+rVV10", "starting_structure": "a calculated one, made by putting other elements into a structure from the Materials Project or the Crystallography Open Database and relaxing it with the learned potential PET-OMat"}, "values": {"mean_charges_e": {"Cs": 0.8, "Au": 0.35, "S": -0.58}, "mean_basin_volumes_Å3": {"Cs": 33.3, "Au": 24.0, "S": 28.3}}, "ground_state": {"method": "r²SCAN+rVV10", "program": "our DFT code", "energy_above_hull_meV_per_atom": 0, "magnetic_order": "none"}, "run_times": {"this_property": ["Our DFT code, r²SCAN+rVV10 single point with Bader charges (8 atoms, 192 k-points): 20 s on 4 vCPUs (Intel Xeon)."]}}